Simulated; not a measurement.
{"formula": "MgRhCuAu", "space_group": "F-43m", "property": "relaxed structure and formation energy", "method": {"name": "r²SCAN", "program": "our DFT code", "known_error": "On alloys and other crystals with few anions or none in our tests, it missed measured formation enthalpies by 0.05 eV per atom and volumes by 1.5% on average. Its competing phases and elements may have used any of our builds. Put on one zero, their energies agreed within 0.13 meV per atom in nine of ten, but about one magnetic run in fifty ended in another state."}, "notes": ["A learned potential took the relaxation's first steps, and DFT finished it. No distortion of lower symmetry was looked for, except any that an order of spins or orbitals brings, so the crystal may be unstable against one.", "The values with spin–orbit coupling rest on a further run, with no atom moved. All the others leave it out. In our tests on six compounds, our DFT code and VASP differed by 0.01 eV per atom on average in the coupling's effect on the formation energy.", "The hull is built from a list of measured and predicted phases of these elements, in the same method. Most of those were relaxed by a learned potential and then loosely by DFT, which in a few left the potential's cell as it was.", "In our tests the cohesive energies of 22 transition metals missed by 0.4 eV per atom on average, and a compound carries its elements' errors in proportion.", "The states at the Fermi level are averaged over about 0.1 eV.", "The formation energy is relative to hcp Mg, fcc Rh, fcc Cu and fcc Au.", "Our list of phases has no other structure of this formula, so none was compared."], "structure": {"cell": {"a": 6.141}, "sites": [["Mg", "4a", 0, 0, 0], ["Rh", "4c", 0.25, 0.25, 0.25], ["Cu", "4b", 0.5, 0.5, 0.5], ["Au", "4d", 0.75, 0.75, 0.75]], "relaxed_in": "r²SCAN", "before_relaxation": {"source": "a calculated one from the Alexandria database", "space_group": "F-43m", "cell": {"a": 6.217}, "sites": [["Mg", "4a", 0, 0, 0], ["Rh", "4c", 0.25, 0.25, 0.25], ["Cu", "4b", 0.5, 0.5, 0.5], ["Au", "4d", 0.75, 0.75, 0.75]]}}, "values": {"formation_energy_eV_per_atom": -0.287, "energy_above_hull_meV_per_atom": 40, "cohesive_energy_eV_per_atom": 3.9, "band_gap_eV": 0.0, "states_at_fermi_level_per_eV_per_atom": 0.22, "unenhanced_sommerfeld_coefficient_mJ_per_K2_per_mol_of_atoms": 0.53, "density_g_per_cm3": 11.12, "volume_Å3_per_atom": 14.48, "magnetic_order": "none", "formation_energy_with_spin_orbit_eV_per_atom": -0.297, "band_gap_with_spin_orbit_eV": 0.0, "states_at_fermi_level_with_spin_orbit_per_eV_per_atom": 0.23, "dimensions_of_bonding": 3, "is_polar": false, "nearest_neighbours_Å": {"Mg–Au": 2.66, "Mg–Rh": 2.66, "Rh–Cu": 2.66}, "neighbours": {"Mg": "4 Rh at 2.66 Å, 4 Au at 2.66 Å and 6 Cu at 3.07 Å", "Rh": "4 Cu at 2.66 Å, 4 Mg at 2.66 Å and 6 Au at 3.07 Å", "Cu": "4 Rh at 2.66 Å, 4 Au at 2.66 Å and 6 Mg at 3.07 Å", "Au": "4 Mg at 2.66 Å, 4 Cu at 2.66 Å and 6 Rh at 3.07 Å"}, "lowest_mixture_of_other_formulas": [{"formula": "Mg2RhAu5", "space_group": "Pbam", "share_of_atoms": 0.317, "formation_energy_eV_per_atom": -0.408, "structure_is_by_analogy": true}, {"formula": "Mg3Rh2Au", "space_group": "Cmmm", "share_of_atoms": 0.311, "formation_energy_eV_per_atom": -0.576, "structure_is_from": "Alexandria"}, {"formula": "Cu", "share_of_atoms": 0.25}, {"formula": "MgRh7", "space_group": "Fm-3m", "share_of_atoms": 0.122, "formation_energy_eV_per_atom": -0.15, "structure_is_from": "Alexandria"}], "energy_above_that_mixture_meV_per_atom": 40}, "notes_on_the_results": {"notes": ["No lower state came from starting with parallel spins."]}, "run_times": {"relaxation_and_ground_state": ["The learned potential PET-MAD, first guess at the structure, which DFT may not use (4 atoms): 9 s on 4 vCPUs (AMD EPYC).", "Our DFT code, r²SCAN single point, 4 runs (4 atoms): from 6 s to 7 s (both of those: 8×8×8 k-mesh, spin-polarised, light settings) on 4 vCPUs (AMD EPYC), summing to 26 s.", "Our DFT code, r²SCAN relaxation, 2 runs (4 atoms): 8 s (9×9×9 k-mesh, 4 steps) and 13 s (15×15×15 k-mesh, 5 steps) on 4 vCPUs (AMD EPYC).", "Our DFT code, r²SCAN single point with band energies (4 atoms, 9×9×9 k-mesh, bands at 132 k-points): 11 s on 4 vCPUs (AMD EPYC).", "Our DFT code, r²SCAN single point with density of states (4 atoms, 13×13×13 k-mesh): 10 s on 4 vCPUs (AMD EPYC).", "Our DFT code, r²SCAN+SOC single point with density of states (4 atoms, 13×13×13 k-mesh): 16 s on 16 vCPUs (Intel Xeon).", "Together these used 9.4 vCPU-minutes."]}}